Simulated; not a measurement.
{"formula": "BaRhBN", "space_group": "P4/nmm", "property": "Bader charges", "method": {"name": "r²SCAN, with Bader's analysis of the density", "program": "our DFT code", "known_error": "In our tests on over 100 crystals, our DFT code's and VASP's mean charges of an element differed by 0.01 e in the median, and by about 0.3 e at most, in perchlorates, where our DFT code's match a calculation with all the electrons."}, "notes": ["A Bader charge is not an oxidation state: in a salt it's usually smaller, and in an alloy it also counts how the atoms share the space.", "Our own script averages the atoms' charges, and gives any maximum of the density on a bond between two like atoms of a non-metal or metalloid to those atoms.", "Electrons between the atoms, as in an electride, count as an atom's unless the density has a maximum there."], "values": {"mean_charges_e": {"Ba": 1.4, "Rh": -0.34, "B": 0.94, "N": -2.01}, "mean_basin_volumes_Å3": {"Ba": 23.6, "Rh": 17.7, "B": 5.7, "N": 16.7}}, "structure": {"origin_choice": 2, "cell": {"a": 3.929, "c": 8.245}, "sites": [["Ba", "2c", 0.25, 0.25, 0.3316], ["Rh", "2a", 0.75, 0.25, 0], ["B", "2c", 0.25, 0.25, 0.8558], ["N", "2c", 0.25, 0.25, 0.6889]], "relaxed_in": "r²SCAN", "starting_structure": "a calculated one from the Alexandria database"}, "ground_state": {"method": "r²SCAN", "program": "our DFT code", "energy_above_hull_meV_per_atom": 97, "magnetic_order": "none"}, "run_times": {"this_property": ["Our DFT code, r²SCAN single point with Bader charges (8 atoms, 648 k-points): 25 s on 4 vCPUs (Intel Xeon)."]}}